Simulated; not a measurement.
{"formula": "Cd4BeSe5", "space_group": "I-4", "property": "point defect", "of": {"defect": "V on Cd's site"}, "method": {"name": "HSE06 supercell at one k-point, with the atoms held where r²SCAN+rVV10 left them after a search in PBEsol, and corrected for its size", "program": "VASP 6.6.1, with our DFT code for the band gap and the permittivities, and pydefect 0.10.1 for the correction", "known_error": "Twelve levels of V to Ni in five semiconductors, none an oxide or halide, lay 0.2 eV too near the valence band on average and up to 0.75."}, "notes": ["Charges from +3 to −1 were calculated, in a supercell of 50 atoms whose images lie 11.0 Å apart. There, at one mean-value k-point, away from Γ, VASP relaxed 27 defect structures with PBEsol, and then, with r²SCAN+rVV10, the best at each charge that the defect held. A relaxation stops, often at its first step in the second functional, once it is predicted to gain under 4 meV more in the first or 8 meV in the second, and that gain is counted. One that runs out of steps may have up to 50 meV left. The size correction (after Kumagai and Oba) uses a static permittivity of 9.7 to 9.8 by axis.", "Where V has a partly filled d or f shell, its levels are less sure, since its structures and spins come from semilocal functionals, and a hybrid too can misplace such a shell.", "Only the nearest neighbours are listed, so longer bonds may be left out.", "The remaining notes are on the crystal's structure and ground state.", "The gap in r²SCAN+rVV10 is typically 20 to 30% too narrow, by our tests."], "structure": {"cell": {"a": 9.291, "c": 5.929}, "sites": [["Cd", "8g", 0.1036, 0.2903, 0.4995], ["Be", "2a", 0, 0, 0], ["Se", "2c", 0, 0.5, 0.25], ["Se", "8g", 0.085, 0.8198, 0.7844]], "relaxed_in": "r²SCAN+rVV10", "starting_structure": "a calculated one, made by putting other elements into a structure from the Materials Project or the Crystallography Open Database and relaxing it with the learned potential PET-OMat"}, "values": {"host_band_gap_eV": 1.97, "stable_charges": [1, 0], "transition_levels": [{"charges": "+1/0", "above_valence_band_eV": 1.18, "below_conduction_band_eV": 0.79}]}, "ground_state": {"method": "r²SCAN+rVV10", "program": "our DFT code", "energy_above_hull_meV_per_atom": 15, "magnetic_order": "none"}, "notes_on_the_results": {"notes": ["VASP then ran HSE06 on three of the defect's structures and on the perfect cell, with the atoms held. Those are the states that were stable in r²SCAN or might become so, with any other spin that lay lowest in PBEsol but that neither of the two could hold, and the hybrid hasn't tested any other charge. The valence-band top is the perfect cell's highest level, moved by r²SCAN's step from its k-point to the true top, and the gap of 2.0 eV is HSE06's by our DFT code.", "As the Fermi level rises through the gap, the defect's charge goes from +1 to 0. (+1/0) lies 1.18 eV above the valence-band top and 0.79 eV below the conduction-band bottom. No negative state was found to be stable in the gap.", "Counting from the valence-band top, the study from r²SCAN+rVV10's energies, in the same gap, has (+1/0) at 1.36 eV.", "At a charge of +1, with two unpaired electrons and 91% of the atoms' spin on one V, it has 4 Se at 2.45 to 2.49 Å, where Cd had 4 Se at 2.64 Å. At a charge of 0, with three unpaired electrons and 95% of the atoms' spin on one V, it has 4 Se at 2.55 to 2.58 Å, where Cd had 4 Se at 2.64 Å."]}, "run_times": {"this_property": ["Our DFT code, r²SCAN single point, 2 runs (10 atoms): 8 s (32 k-points) and 23 s (160 k-points) on 4 vCPUs (AMD EPYC).", "Our DFT code, r²SCAN single point with band energies, 2 runs (10 atoms, 32 k-points): 9 s (bands at 3 k-points) and 19 s (bands at 42 k-points) on 4 vCPUs (AMD EPYC).", "Our DFT code, HSE06 single point (10 atoms, 45 k-points): 55 s on 16 vCPUs (AMD EPYC).", "Our DFT code, r²SCAN single point with band energies (10 atoms, 5×5×5 k-mesh, bands at 4 k-points): 18 s on 4 vCPUs (AMD EPYC).", "Our DFT code, r²SCAN DFPT Γ-point phonons, permittivity and Born charges with their ground state (10 atoms, 81 k-points, 192-point k-mesh for the density and further k-points of its own for the field's response): 1.8 min on 16 vCPUs (AMD EPYC).", "pydefect, finite-size charge corrections, 29 runs: 1 to 4 s each on 4 vCPUs (AMD EPYC), summing to 67 s.", "Its runs, timed or not, include those on the perfect crystal, and the semilocal search for the defect's structures."]}}